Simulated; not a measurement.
{"compound": "Ir(C8H8)(C5H5)", "formula": "C13H13Ir", "g_per_mol": 361.5, "ligands_with_charges_guessed_from_their_bond_lengths": {"C8H8": "C1=CC=CC=CC=C1, bound by 4 C in the start", "C5H5": "c1cc[cH-]c1, bound by 5 C in the start"}, "crystal": "This packing is hypothetical. The start is the measured structure of Co(C8H8)(C5H5) (at 203 K, Hubert Wadepohl et al., 1998, doi:10.1107/S0108270198002078; COD 2007533), with its Co replaced by Ir. A real crystal of the compound, if there is one, may pack or join in another way, which would probably make it less volatile. As it's used here, it's in P2_1/c and is made of molecules, with 4 C13H13Ir in a primitive cell.", "method": "Plane-wave PAW DFT in VASP 6.6.1, at 520 eV, without spin–orbit coupling. rev-vdW-DF2 relaxed the crystal, with its cell and in its starting symmetry unless a mode at Γ proved clearly unstable, and the free molecule. r²SCAN-D4, r²SCAN+rVV10 and, in all but the dearest crystals, PBE0-D4 are single points on those structures. The compound is taken to stay this crystal and to evaporate whole: melting, other crystal forms, the loss of a ligand and decomposition weren't calculated, so a value doesn't show that it can be sublimed. Each molecule is in a cube that keeps it over 9 Å from its images, with a dipole correction. The crystal's k-mesh is 2×2×2 for its energies, in a primitive cell of 7.6×10.8×12.4 Å, and repeats over at least 10.5 Å for its relaxation. PBE0's exact exchange is cut off at 7 Å in both phases. No larger or smaller molecule was tried in the vapour. Its vibrations weren't calculated, so it has no vapour pressure, and the crystal's stability is untested.", "known_errors": ["In a check against measurements, rev-vdW-DF2 met our marks for enthalpies and temperatures, but missed our mark for changes between like compounds. They're mostly halides, carbonyls, cyclopentadienyls and β-diketonates, with no amide or alkoxide. Some vibrations, single points and gases' shapes were redone after its first scores.", "On 69 measured crystals the enthalpy's mean error was 13% in rev-vdW-DF2, 13% in r²SCAN-D4, 19% in r²SCAN+rVV10 and 11% in PBE0-D4, with biases of +8%, +3%, +17% and +3%. Part of that is the measurements', as two of one compound differ by 13% on average, in the 39 that have several. In rev-vdW-DF2 the change between 92 like pairs was off by 14 kJ/mol (81% of its mean size), with the right sign in 40 of the 53 changes of 10 kJ/mol or more.", "On 29, the kelvins at which a measured pressure is reached were off by 8%, 12%, 8% and 12%, in that order of methods, and the pressures by a mean 1.0, 1.6, 1.0 and 1.7 powers of ten. For the 16 metal-organics, hypothetical packings included, log10 of the calculated pressure over the measured one averaged +1.2, +1.9, +0.1 and +2.4, and 9 M(acac)3's entropies of sublimation were 12 to 20% too high, which r²SCAN+rVV10's high enthalpies offset.", "Hypothetical packings were off by 24% in 25 enthalpies and 15% in 6 temperatures, in rev-vdW-DF2. The worst temperature, ZrBr4's, was off by -44%.", "A second DFT program, our DFT code, repeated 44 early crystals' static energies on the same structures. It differed by a mean 1.5% in r²SCAN+rVV10, but was always lower in rev-vdW-DF2: by 4 to 7% for compounds with carbon, and by up to 18% for halides.", "In small crystals, 680 eV (six tested) or finer grids (five) moved the static energies by 0.6% at most. Another 3 Å on the least vacuum and the mesh's least repeat (eleven) moved them by up to 0.3%, or 2% in SbI3. A larger cell for the vibrations moved six crystals' entropies by up to 1.6%, and their lowest optical modes by up to 7%, but in 39 whose first cell had forces of over 0.04 eV/Å it moved the entropy by up to 6%, and in 17 of those a low mode by 10 to 58%. ", "For a random 30 early molecules of over 35 atoms, a longer search of the gas's shapes, from another seed, gained at most 0.6 kJ/mol (0.3% of the static energy). "], "spin": {"net_unpaired_electrons": "0", "about": "No other spin of the crystal's own molecule was calculated."}, "sublimation": [{"change": "Ir(C8H8)(C5H5), crystal → Ir(C8H8)(C5H5), gas", "static_energy_kJ_per_mol": {"rev-vdW-DF2": 101.1, "r²SCAN-D4": 96.3, "r²SCAN+rVV10": 106.4, "PBE0-D4": 98.3, "range": "10.1 kJ/mol, 10% of their mean size"}, "enthalpy_at_298_K_kJ_per_mol_guessed_as_2RT_less": {"rev-vdW-DF2": 96.2, "r²SCAN-D4": 91.4, "r²SCAN+rVV10": 101.4, "PBE0-D4": 93.4, "range": "10.0 kJ/mol, 10% of their mean size"}}], "parts_of_the_first_static_energy_kJ_per_mol": {"parting_the_rigid_molecules_in_rev-vdW-DF2": 101.9, "their_relaxing_in_the_gas_in_rev-vdW-DF2": -0.8, "the_D4_term_of_r²SCAN-D4": 61.7, "the_D4_term_of_PBE0-D4": 102.5}, "in_rev-vdW-DF2": {"mean_bonds_Å": {"relaxed_crystal": {"Ir–C": 2.2}, "gas": {"Ir–C": 2.201}}, "crystal": {"density_g_per_cm3": 2.393, "short_contacts_between_molecules_Å": {"C···H": 2.6, "H···H": 2.13, "C···C": 3.5, "Ir···C": 4.07}, "space_group": "P2_1/c", "hall_symbol": "-P 2ybc", "cell_Å_and_degrees": [12.409, 7.647, 10.792, 90.0, 101.543, 90.0], "fractional_sites": "Ir 0.2146 0.1851 0.7098; C 0.3551 0.9911 0.5580; C 0.4389 0.0541 0.8301; C 0.2881 0.8663 0.5857; C 0.3727 0.9276 0.8569; C 0.3472 0.1691 0.6122; C 0.3885 0.2001 0.7473; C 0.2103 0.9145 0.6688; C 0.2525 0.9438 0.8039; C 0.1751 0.4679 0.7358; C 0.1324 0.3671 0.8271; C 0.1170 0.4190 0.6109; C 0.0526 0.2479 0.7573; C 0.0407 0.2851 0.6240; H 0.4170 0.9654 0.5006; H 0.5284 0.0503 0.8632; H 0.2923 0.7304 0.5544; H 0.4051 0.8115 0.9115; H 0.3511 0.2793 0.5477; H 0.4211 0.3312 0.7741; H 0.1264 0.8613 0.6429; H 0.1967 0.9080 0.8673; H 0.2382 0.5685 0.7573; H 0.1567 0.3776 0.9295; H 0.1315 0.4722 0.5221; H 0.0048 0.1515 0.7974; H 0.9854 0.2176 0.5478"}, "gas": {"Ir(C8H8)(C5H5)": {"search": "The learned potential OrbMol-v2 relaxed 16 shaken starts, with any groups turned, and no other isomer tried. DFT relaxed the shape that it has in the crystal's start, and the potential's lowest. They ended within 0.3 kJ/mol. One ring was then turned halfway to its next atom and it was relaxed again, which gained under 0.3 kJ/mol, if anything.", "ligand_atoms_at_bonding_distance": "Ir has 9 C", "dipole_D": 1.43, "structure_Å": "Ir 0.018 -0.231 0.017; C 0.530 2.231 -1.632; C -1.743 2.194 0.255; C 1.377 2.373 -0.608; C -0.897 2.337 1.279; C -0.401 1.068 -1.608; C -1.527 1.050 -0.674; C 1.329 1.357 0.480; C 0.201 1.339 1.416; C 0.113 -2.268 -1.035; C -0.994 -2.286 -0.116; C 1.312 -2.074 -0.294; C -0.491 -2.103 1.202; C 0.938 -1.919 1.093; H 0.462 2.962 -2.445; H -2.545 2.913 0.050; H 2.056 3.230 -0.521; H -0.952 3.181 1.975; H -0.546 0.545 -2.563; H -2.429 0.515 -1.001; H 2.300 1.023 0.873; H 0.414 0.993 2.437; H 0.041 -2.383 -2.114; H -2.039 -2.416 -0.388; H 2.320 -2.034 -0.697; H -1.074 -2.089 2.119; H 1.625 -1.780 1.924"}}}, "run_times": ["r²SCAN single point on a molecule, to choose its spin, in VASP (27 atoms): 54 s on 16 vCPUs (AMD EPYC).", "rev-vdW-DF2 relaxation of a crystal and its cell in VASP (108 atoms): 765 s on 16 vCPUs (AMD EPYC).", "single points on a crystal, up to r²SCAN+rVV10, in VASP (108 atoms): 424 s on 16 vCPUs (AMD EPYC).", "single points on a crystal, up to PBE0, in VASP (108 atoms): 3,036 s on 16 vCPUs (Intel Xeon).", "rev-vdW-DF2 single point on a molecule in its crystal's shape, in VASP (27 atoms): 70 s on 16 vCPUs (AMD EPYC).", "a search of a molecule's shapes, with the learned potential OrbMol-v2 (27 atoms): 40 s on 8 vCPUs (Intel Xeon).", "rev-vdW-DF2 relaxation of a molecule in VASP, 3 runs (27 atoms): 519 to 731 s each on 16 vCPUs (AMD EPYC).", "single points on a molecule, up to r²SCAN+rVV10, in VASP (27 atoms): 154 s on 16 vCPUs (AMD EPYC).", "single points on a molecule, up to PBE0, in VASP (27 atoms): 95 s on 16 vCPUs (AMD EPYC)."]}